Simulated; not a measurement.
{"formula": "MgSnAs2", "space_group": "I-42d", "property": "point defect", "of": {"defect": "Al on Sn's site"}, "method": {"name": "r²SCAN+rVV10 supercell at one k-point, searched from several starting structures in PBEsol, corrected for its size, and set against HSE06's band edges", "program": "VASP 6.6.1, with our DFT code for the band edges and the permittivity, and pydefect 0.10.1 for the correction", "known_error": "Twenty-four acceptors' levels were 0.26 eV from measured ones on average, and mostly too deep; formation energies were 0.5 eV off for Schottky and Frenkel pairs, nearly all in halides, and a like calculation of neutral oxygen vacancies was 0.8 eV off."}, "notes": ["Charges from +1 to −1 were calculated, in a supercell of 48 atoms whose images lie 11.3 Å apart. There, at one mean-value k-point, away from Γ, VASP relaxed six defect structures with PBEsol, and then, with r²SCAN+rVV10, the best at each charge that the defect held. A relaxation stops, often at its first step in the second functional, once it is predicted to gain under 4 meV more in the first or 8 meV in the second, and that gain is counted. One that runs out of steps may have up to 50 meV left. The size correction (after Kumagai and Oba) uses a static permittivity of 11.7 to 12.5 by axis.", "Only the nearest neighbours are listed, so longer bonds may be left out."], "caution": "The crystal's structure or ground state is in some doubt; see the notes after the results.", "values": {"host_band_gap_eV": 1.3, "stable_charges": [0, -1], "transition_levels": [{"charges": "0/-1", "above_valence_band_eV": 0.03, "below_conduction_band_eV": 1.27, "kind": "shallow acceptor"}], "formation_energy_with_fermi_level_at_valence_band_top_eV": {"0": 1.12, "-1": 1.15}, "formation_energy_with_fermi_level_in_mid_gap_eV": 0.5, "growth_for_these_energies": {"favours_the_defect": "most", "chemical_potentials_from_elements_at_0_K_eV": {"Al": -1.15, "Sn": -0.22}, "in_equilibrium_with": ["solid Mg₃As₂ from the Materials Project", "solid MgAs₄ from the Materials Project", "solid AlAs from the Materials Project"]}}, "structure": {"cell": {"a": 6.072, "c": 11.871}, "sites": [["Mg", "4a", 0, 0, 0], ["Sn", "4b", 0, 0, 0.5], ["As", "8d", 0.2499, 0.25, 0.125]], "relaxed_in": "r²SCAN+rVV10", "starting_structure": "a calculated one from the Materials Project"}, "ground_state": {"method": "r²SCAN+rVV10", "program": "our DFT code", "energy_above_hull_meV_per_atom": 0, "magnetic_order": "none"}, "notes_on_the_results": {"notes": ["Aligned by the mean electrostatic potential, HSE06's valence-band top lies 0.18 eV below r²SCAN+rVV10's, and its conduction-band bottom 0.12 eV above r²SCAN+rVV10's, whose gap is 1.00 eV with the supercell's settings. These values leave out spin–orbit coupling, which narrows the ground state's gap by 0.07 eV. Unless it is said below, a deep level stays put while those edges move, so its depth changes by that edge's shift.", "The level (0/−1) is shallow: no deeper state of its hole was found by a search that began in PBEsol, and a hydrogen-like model with a calculated band mass of 0.33 free-electron masses binds it by roughly 0.031 eV.", "At a charge of −1, it has 4 As at 2.46 Å, where Sn had 4 As at 2.61 Å.", "With the Fermi level less than 0.15 eV below the conduction-band bottom its energy is below zero, so it would form until it had pushed the Fermi level back.", "The remaining notes are on the crystal's structure and ground state.", "At its size, the gap in r²SCAN+rVV10 is typically 20 to 40% too narrow, by our tests, and can be under half the real one."]}, "run_times": {"this_property": ["Our DFT code, r²SCAN single point, 2 runs (8 atoms): 5 s (75 k-points) and 12 s (200 k-points) on 4 vCPUs.", "Our DFT code, r²SCAN single point with band energies, 3 runs (8 atoms): from 8 s (5×5×5 k-mesh, bands at 4 k-points) to 23 s (75 k-points, bands at 49 k-points) on 4 vCPUs, summing to 48 s.", "Our DFT code, HSE06 single point with band energies (8 atoms, 75 k-points, bands at 2 k-points): 52 s on 16 vCPUs (AMD EPYC).", "Our DFT code, r²SCAN DFPT Γ-point phonons, permittivity and Born charges with their ground state (8 atoms, 5×5×5 k-mesh, 9×9×9 k-mesh for the density and further k-points of its own for the field's response): 73 s on 16 vCPUs (AMD EPYC).", "pydefect, finite-size charge corrections, 5 runs: 2 to 3 s each on 4 vCPUs (AMD EPYC), summing to 13 s.", "Its runs, timed or not, include those on the perfect crystal, and any on an element, but not those behind its hull of competing phases."]}}